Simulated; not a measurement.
{"formula": "Ni5Ge", "space_group": "C2/m", "property": "surface energy and work function", "of": {"face": "(0 0 1)", "terminations": ["Ni, with Ni at 0.80 Å, Ni at 1.57 Å, Ni at 2.34 Å and Ni at 3.14 Å beneath it as cut", "Ge, with Ni at 0.80 Å beneath it as cut"]}, "method": {"name": "r²SCAN on a slab", "program": "dft", "known_error": "In our r²SCAN tests on four faces of Fe and Ni, work functions were 0.25 to 1.0 eV too low, and Fe's mean surface energy matched measurement; other magnets' are untested."}, "notes": ["The slab was started in the crystal's magnetic order, and no other was tried at the face.", "The surface stress is rough: in our test on one face of a metal, it went from 0.8 to 1.9 N/m with the mesh and the thickness.", "The moments are sizes, for each element's outermost atoms, however deep those lie. Each is within a sphere whose radius is about 0.4 of its atom's shortest bond, so a change in that bond at the face changes the value by that alone.", "The cut breaks 43.5 Ni–Ge (2.46 to 2.51 Å) and 29.0 Ni–Ni (2.51 Å) bonds per nm², for the two new faces together.", "The slab's two sides differ, so its energy and stress are their means, and any pair of numbers is in the order of the terminations.", "The slab is bare and stoichiometric. A learned potential (PET-OMat) chose its cut and starting positions, from which r²SCAN relaxed it, with its middle held. A reconstruction may have been missed, and no other thickness was tried.", "The remaining notes are on the crystal's structure and ground state.", "r²SCAN can give a metal moments that are too large, or that the real one lacks, and can choose the wrong order."], "structure": {"cell": {"a": 7.762, "b": 3.553, "c": 4.955, "beta": 107.41}, "sites": [["Ni", "2a", 0, 0, 0], ["Ni", "4i", 0.3324, 0, 0.6681], ["Ni", "4i", 0.3344, 0, 0.1627], ["Ge", "2c", 0, 0, 0.5]], "relaxed_in": "r²SCAN", "starting_structure": "a calculated one from the Alexandria database", "slab": {"atoms": 18, "thickness_A": 14.2, "surface_cell": {"a": 3.55, "b": 4.27, "gamma": 114.6}}}, "values": {"mean_surface_energy_J_per_m2": 2.05, "work_function_eV": [4.32, 4.8], "mean_tensile_surface_stress_averaged_over_directions_N_per_m": 2.4, "outer_atoms_move_out_from_slab_middle_A": [{"Ni": -0.15}, {"Ge": -0.15}], "moment_within_spheres_of_topmost_atoms_μB": [{"Ni": 0.92}, {"Ni": 0.03}], "their_moment_within_spheres_in_the_crystal_μB": [{"Ni": 0.31}, {"Ni": 0.31}]}, "ground_state": {"method": "r²SCAN", "program": "dft", "energy_above_hull_meV_per_atom": 42, "magnetic_order": "ferromagnetic"}, "notes_on_the_results": {"notes": ["Another cut of this face gives 2.0 J/m²."]}, "run_times": {"this_property": ["The learned potential PET-OMat, first guess at the structure, which DFT may not use (6 atoms): 11 s on 4 vCPUs (AMD EPYC).", "The learned potential PET-OMat, screening and relaxations of candidate slabs, 3 runs (at most 96 atoms): from 33 s (1 face) to 1.9 min (14 faces) on 16 vCPUs, summing to 3.6 min.", "r²SCAN relaxation in a fixed cell, 5 runs (spin-polarised, cell with vacuum, 4 steps): from 56 s (18 atoms, 121 k-points) to 3.1 min (36 atoms, 48 k-points) on 16 vCPUs (AMD EPYC), summing to 10 min.", "r²SCAN single point, 10 runs (spin-polarised): from 37 s (6 atoms, 3,584 k-points) to 4.0 min (36 atoms, 88 k-points, cell with vacuum) on 16 vCPUs (AMD EPYC), summing to 20 min.", "Together these used 9.0 vCPU-hours.", "These runs were for 5 cuts of its faces together."]}}